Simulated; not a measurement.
{"formula": "CsLiHgTe2", "space_group": "I-4m2", "property": "point defect", "of": {"defect": "F on Te's site"}, "method": {"name": "r²SCAN+rVV10 supercell at one k-point, searched from several starting structures in PBEsol, corrected for its size, and set against HSE06's band edges", "program": "VASP 6.6.1, with our DFT code for the band edges and the permittivity, and pydefect 0.10.1 for the correction"}, "notes": ["Charges from +1 to −1 were calculated, in a supercell of 50 atoms whose images lie 10.7 Å apart. There, at one mean-value k-point, away from Γ, VASP relaxed nine defect structures with PBEsol, and then, with r²SCAN+rVV10, the best at each charge that the defect held. A relaxation stops, often at its first step in the second functional, once it is predicted to gain under 4 meV more in the first or 8 meV in the second, and that gain is counted. One that runs out of steps may have up to 50 meV left. The size correction (after Kumagai and Oba) uses a static permittivity of 10.1 to 13.8 by axis.", "F₂ is taken as no richer than at 1000 K and 1 bar, and all else is at 0 K.", "Only the nearest neighbours are listed, so longer bonds may be left out.", "The remaining notes are on the crystal's structure and ground state.", "Without spin–orbit coupling, a narrow gap in r²SCAN+rVV10 of a compound of Sb, Te, Hg or Tl can be too wide as well as too narrow.", "With spin–orbit coupling a gap in r²SCAN+rVV10 is usually too narrow, so it needn't be nearer the real one than the gap without."], "caution": "Some of these results are doubtful; see the notes after them.", "structure": {"cell": {"a": 4.621, "c": 15.528}, "sites": [["Cs", "2a", 0, 0, 0], ["Li", "2c", 0, 0.5, 0.25], ["Hg", "2d", 0, 0.5, 0.75], ["Te", "4e", 0, 0, 0.3593]], "relaxed_in": "r²SCAN+rVV10", "starting_structure": "a guess, made by putting other elements into another crystal's structure, and relaxing or resizing it with learned potentials"}, "values": {"host_band_gap_eV": 1.5, "stable_charges": [1, -1], "further_charges_may_be_stable": true, "transition_levels": [{"charges": "+1/-1", "above_valence_band_eV": 1.28, "below_conduction_band_eV": 0.22}], "formation_energy_with_fermi_level_at_valence_band_top_eV": {"+1": 0.72, "-1": 3.29}, "formation_energy_with_fermi_level_in_mid_gap_eV": 1.47, "growth_for_these_energies": {"favours_the_defect": "most", "chemical_potentials_from_elements_at_0_K_eV": {"F": -4.62, "Te": -0.44}, "in_equilibrium_with": ["elemental Hg", "solid Cs₂HgTe₂ from our own calculations", "solid LiF from the Materials Project"]}}, "ground_state": {"method": "r²SCAN+rVV10", "program": "our DFT code", "energy_above_hull_meV_per_atom": 0, "magnetic_order": "none"}, "notes_on_the_results": {"notes": ["Aligned by the mean electrostatic potential, HSE06's valence-band top lies 0.23 eV below r²SCAN+rVV10's, and its conduction-band bottom 0.17 eV above r²SCAN+rVV10's, whose gap is 1.10 eV with the supercell's settings. These values leave out spin–orbit coupling, which narrows the ground state's gap by 0.22 eV. Unless it is said below, a deep level stays put while those edges move, so its depth changes by that edge's shift.", "The level (+1/−1) takes more than one electron at once, but there the charge 0 lies 0.07 eV higher with its electron self-trapped (and its self-interaction taken out), so near that a negative U isn't shown.", "At a charge of +1, it has 2 Li at 1.79 Å and 2 Hg at 2.94 to 2.97 Å, where Te had 2 Li at 2.87 Å, 2 Hg at 2.87 Å and 4 Cs at 3.93 Å (of which 4 Cs are now 4.68 to 4.86 Å away), and lies 1.2 Å off the site. At a charge of −1, it has 2 Li at 1.84 Å and 2 Hg at 2.45 to 2.93 Å, where Te had 2 Li at 2.87 Å, 2 Hg at 2.87 Å and 4 Cs at 3.93 Å (of which 4 Cs are now 4.30 to 5.17 Å away), and lies 1.4 Å off the site, and 2 Hg atoms have moved 0.9 to 1.1 Å off their sites.", "These further numbers aren't settled. The distortion that traps the electron costs 0.82 eV, so that its light would peak at 0.54 eV.", "With the Fermi level at the valence-band top, the formation energy is 2.08 eV at a charge of 0. By these runs that charge is never stable.", "The remaining notes are on the crystal's structure and ground state.", "Learned potentials relaxed some other structures of this formula and put them higher, and DFT didn't calculate them, so one may still be lower."], "on_the_method": {"known_error": "Twenty donors' levels were 0.15 eV from measured ones on average, but the seven deeper than 0.1 eV were 0.4 off and the worst 1.4; formation energies were 0.5 eV off for Schottky and Frenkel pairs, nearly all in halides, and a like calculation of neutral oxygen vacancies was 0.8 eV off."}}, "run_times": {"this_property": ["Our DFT code, r²SCAN single point, 2 runs (5 atoms): 5 s (75 k-points) and 7 s (243 k-points) on 4 vCPUs (Intel Xeon).", "Our DFT code, r²SCAN single point with band energies, 3 runs (5 atoms): from 9 s (75 k-points, bands at 3 k-points) to 16 s (75 k-points, bands at 54 k-points) on 4 vCPUs (Intel Xeon), summing to 36 s.", "Our DFT code, HSE06 single point (5 atoms, 147 k-points): 51 s on 16 vCPUs (Intel Xeon).", "Our DFT code, r²SCAN DFPT Γ-point phonons, permittivity and Born charges with their ground state (5 atoms, 147 k-points, 588-point k-mesh for the density and further k-points of its own for the field's response): 61 s on 16 vCPUs (Intel Xeon).", "pydefect, finite-size charge corrections, 11 runs: 2 to 3 s each on 4 vCPUs (AMD EPYC), summing to 30 s.", "Its runs, timed or not, include those on the perfect crystal, and any on an element, but not those behind its hull of competing phases."]}}